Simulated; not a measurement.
{"formula": "Ta", "space_group": "Im-3m", "property": "plasma frequency and Fermi velocity", "method": {"name": "r²SCAN", "program": "The DFT code and BoltzTraP2 26.3.1", "known_error": "In our tests on 28 metals, its plasma frequencies missed the measured ones by 13% in the median and were mostly too high, most of all in the magnets Fe and FeSn, at 1.7 and 2.6 times the measured."}, "notes": ["BoltzTraP2 interpolated the bands from 364 irreducible k-points. The sums over the Fermi surface are at 300 K, without spin–orbit coupling. The plasma frequency is Drude's, unscreened. All electrons are taken to have one mean free path λ, which isn't calculated. Correlations that make electrons heavier are left out.", "The remaining notes are on the crystal's structure and ground state.", "A real form can lie above another if it is made at high pressure or temperature. DFT can also misrank two forms, as r²SCAN puts rutile above anatase, and hcp Co above bcc."], "caution": "The crystal's structure or ground state is in some doubt; see the notes after the results.", "structure": {"cell": {"a": 3.305}, "sites": [["Ta", "2a", 0, 0, 0]], "relaxed_in": "r²SCAN", "starting_structure": "a measured one from the Crystallography Open Database"}, "values": {"plasma_frequency_eV": 8.94, "rms_fermi_velocity_1e5_m_per_s": 6.76, "resistivity_times_mean_free_path_1e-16_ohm_m2": 4.33}, "measured": ["Measured: plasma energy 7.2 eV (295 K, Drude fit).", "Measured: plasma energy 6.2 eV."], "ground_state": {"method": "r²SCAN", "program": "dft", "energy_above_hull_meV_per_atom": 9, "magnetic_order": "none"}, "notes_on_the_results": {"notes": ["The remaining notes are on the crystal's structure and ground state.", "The crystal lies 9 meV per atom above another structure of this formula, a measured one (COD 2105715) in space group P-42_1m."]}, "run_times": {"this_property": ["r²SCAN single point with band energies, 3 runs (1 atom, 14×14×14 k-mesh): from 2 s (bands at 145 k-points) to 3 s (bands at 364 k-points) on 4 vCPUs (AMD EPYC), summing to 7 s.", "BoltzTraP2, band interpolation and Boltzmann transport, 2 runs (1 atom, 2 bands): 10 s (145 irreducible k-points) and 12 s (364 irreducible k-points) on 4 vCPUs (Intel Xeon).", "Together these used 1.9 vCPU-minutes."]}}